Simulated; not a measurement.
{"material": "amorphous Zn₅₅In₁₆Sn₁₅Si₁₄ oxide", "family": "amorphous oxide semiconductors", "design": {"base": "Zn", "second": "Si", "second_percent": 14, "third": "In", "third_percent": 16, "fourth": "Sn", "fourth_percent": 15}, "nominal_atomic_percent": {"In": 6.75, "O": 57.81, "Si": 5.91, "Sn": 6.33, "Zn": 23.21}, "method": "One cell of this glass, which learned potentials quenched from the melt and DFT then relaxed. One cell's values scatter about the glass's. Springs kept the hot anions from pairing. So fast a quench leaves more disorder than a real glass has, and the composition may really crystallise or unmix. VASP then calculated the cells in r²SCAN+rVV10 at one k-point, without spin. A cell counts as relaxed if no force is over 0.15 eV/Å. A learned potential proposes how the ions follow a strain or a field, and directions in which it slides are pinned. That can leave one cell's modulus a fifth too high. The moduli are Voigt's averages, an upper bound. Neighbours are counted within 1.32 times the cation's usual distance to its three nearest anions, and their means are over the cations. The mean bond length averages each kind of bond's median. The formation energy is from the elements' crystals and molecules, whose runs had their own cutoff and k-meshes, with no correction. The electrons' responses are plain r²SCAN's. ε∞ is from our DFT code, by perturbation theory on a 3×3×3 mesh, with the cells as VASP had relaxed them. The ions' part of κ is VASP's, with Born charges from a finite field at one k-point. The spectrum is VASP's, of independent electrons on a 3×3×3 mesh, with the empty bands raised by HSE06's shift. Tauc's line is fitted where α is 30,000 to 200,000 per cm, and no gap is given where it ends well below the cells' lowest transitions. The index is at 633 nm, from our DFT code's ε∞, with that spectrum's dispersion.", "check_against_measurements": {"summary": "Against measurements on dense films and bulk glasses of oxides and oxynitrides, this method's mean error, and its root-mean-square error in a change, were: density 1% low and 5% (45 cases); Young's modulus 18% low and 21% (29 cases); index 1% high and 3% (34 cases); dielectric constant κ 3% low and 37% (76 cases); Tauc gap 13% low and 23% (31 cases, and 1 with no value). Over amorphous materials of all sorts, they were 1% high and 2% for 50 bond lengths, and 1% high and 13% for 53 coordination numbers. No formation energy or thermal conductivity was compared. Those cases had ε∞ from VASP's finite field at one k-point, so the index and κ with our DFT code's ε∞ haven't been compared with measurements.", "properties": {"density": {"bar": "met", "least_change_taken_as_resolved": "12%"}, "Young's modulus": {"bar": "missed, with an error in a change of 21% (23% among films), against a bar of 11% and 64% for predicting no change", "least_change_taken_as_resolved": "26%"}, "refractive index": {"bar": "missed, with an error in a change of 4.1% among films, against a bar of 3.5% and 19% for predicting no change", "least_change_taken_as_resolved": "7%"}, "dielectric constant κ": {"bar": "missed, with an error in a change of 37% (45% among films), against a bar of 15% and 90% for predicting no change", "least_change_taken_as_resolved": "57%"}, "mean bond length": {"bar": "missed, with an error in a change of 2.7% among films, against a bar of 2% and 22% for predicting no change", "least_change_taken_as_resolved": "4%"}, "mean coordination number": {"bar": "missed, with an error in a change of 13% (15% among films), against a bar of 10% and 69% for predicting no change", "least_change_taken_as_resolved": "17%"}}}, "atoms_in_the_cell": {"In": 6, "O": 56, "Si": 6, "Sn": 6, "Zn": 23}, "density_g_per_cm3": 5.433, "youngs_modulus_gpa": 84.782, "mean_coordination": 4.634, "mean_bond_length_angstrom": 1.981, "formation_energy_ev_per_atom": -1.897, "static_dielectric_constant": 13.408, "refractive_index": 1.983, "bulk_modulus_gpa": 79.384, "shear_modulus_gpa": 32.066, "electronic_dielectric_constant": 3.775, "hse06_gap_between_levels_at_gamma_ev": 2.791, "failures": [], "structure_from_the_learned_potential": {"cubic_cell_side_angstrom": 10.689, "positions_angstrom": {"In": [[3.923, 1.723, 5.713], [9.002, 4.144, 3.998], [6.57, 9.653, 5.734], [9.926, 10.022, 4.28], [2.073, 5.461, 2.32], [1.117, 1.925, 3.289]], "O": [[10.006, 1.612, 7.55], [3.233, 3.665, 9.911], [9.272, 8.25, 2.97], [5.725, 0.797, 5.172], [3.329, 6.515, 0.9], [0.3, 0.92, 5.135], [5.79, 4.402, 9.738], [2.986, 0.055, 6.842], [3.334, 10.295, 1.537], [2.113, 2.524, 6.381], [4.79, 3.896, 4.346], [3.854, 9.157, 9.757], [8.021, 3.944, 7.864], [8.134, 5.844, 10.479], [0.139, 9.643, 7.778], [8.632, 3.285, 0.229], [0.926, 4.737, 0.698], [7.999, 0.701, 1.527], [8.591, 8.96, 0.457], [9.76, 2.422, 3.176], [0.881, 1.884, 0.977], [3.445, 6.561, 3.673], [9.544, 5.612, 2.595], [6.645, 10.334, 10.134], [6.74, 3.062, 2.618], [6.048, 7.14, 9.468], [8.704, 9.37, 6.272], [9.517, 6.723, 5.041], [3.13, 6.664, 8.799], [6.484, 7.941, 4.658], [7.873, 10.307, 3.974], [7.169, 5.067, 4.298], [3.124, 1.265, 3.678], [0.772, 6.58, 7.419], [7.873, 2.402, 5.063], [9.205, 0.459, 9.872], [5.967, 6.007, 6.947], [1.667, 3.912, 3.604], [3.717, 9.41, 4.008], [8.717, 6.604, 7.519], [0.922, 7.087, 3.219], [5.045, 3.06, 6.962], [10.648, 3.889, 8.996], [1.588, 1.086, 9.142], [7.281, 1.03, 7.907], [5.729, 5.228, 2.044], [0.674, 8.759, 5.258], [10.256, 4.102, 5.723], [1.004, 9.006, 0.142], [5.784, 9.595, 7.686], [4.851, 1.088, 9.049], [0.334, 10.467, 2.554], [6.011, 8.245, 1.593], [3.033, 7.791, 6.492], [5.451, 0.265, 2.564], [2.814, 5.196, 6.528]], "Si": [[2.416, 6.533, 7.335], [5.996, 4.343, 3.395], [10.001, 6.88, 3.497], [6.117, 0.192, 8.648], [8.111, 10.486, 0.207], [3.905, 10.68, 3.015]], "Sn": [[10.116, 7.928, 6.723], [6.927, 1.291, 3.504], [2.444, 8.024, 4.578], [1.17, 0.863, 7.026], [1.383, 3.146, 10.137], [7.094, 5.63, 8.612]], "Zn": [[8.97, 10.674, 7.714], [9.644, 2.23, 5.774], [4.764, 6.939, 2.305], [6.943, 4.242, 0.665], [4.676, 3.008, 8.845], [3.262, 10.676, 8.766], [4.984, 9.627, 0.621], [9.744, 4.991, 0.432], [1.543, 4.14, 5.51], [4.134, 5.431, 10.178], [7.255, 7.517, 0.239], [7.237, 8.639, 3.022], [7.349, 6.528, 5.635], [10.298, 8.919, 1.455], [2.538, 7.871, 10.438], [4.697, 4.832, 6.069], [9.493, 2.01, 1.344], [4.751, 7.993, 8.354], [6.914, 2.702, 6.724], [0.275, 10.269, 9.582], [1.595, 0.057, 1.048], [9.032, 2.68, 9.064], [9.922, 4.929, 7.472]]}}, "structure_relaxed_by_dft": {"cubic_cell_side_angstrom": 10.666, "positions_angstrom": {"In": [[3.914, 1.739, 5.689], [8.969, 4.136, 3.982], [6.538, 9.641, 5.703], [9.911, 9.992, 4.275], [2.082, 5.453, 2.326], [1.111, 1.922, 3.28]], "O": [[9.977, 1.603, 7.529], [3.247, 3.64, 9.938], [9.25, 8.233, 2.967], [5.703, 0.807, 5.14], [3.329, 6.51, 0.933], [0.307, 0.909, 5.125], [5.792, 4.389, 9.715], [2.981, 0.058, 6.813], [3.323, 10.228, 1.546], [2.104, 2.531, 6.369], [4.774, 3.866, 4.326], [3.847, 9.114, 9.716], [8.007, 3.944, 7.845], [8.124, 5.835, 10.453], [0.139, 9.608, 7.756], [8.63, 3.27, 0.218], [0.933, 4.737, 0.702], [7.981, 0.704, 1.526], [8.567, 8.935, 0.445], [9.732, 2.411, 3.17], [0.897, 1.882, 0.983], [3.452, 6.536, 3.718], [9.509, 5.6, 2.577], [6.623, 10.32, 10.104], [6.734, 3.072, 2.587], [6.028, 7.134, 9.442], [8.673, 9.339, 6.256], [9.485, 6.703, 5.032], [3.102, 6.598, 8.817], [6.455, 7.923, 4.635], [7.862, 10.293, 3.968], [7.139, 5.069, 4.276], [3.109, 1.258, 3.663], [0.762, 6.553, 7.405], [7.843, 2.413, 5.038], [9.18, 0.459, 9.845], [5.946, 6.011, 6.93], [1.656, 3.905, 3.592], [3.737, 9.389, 4.022], [8.694, 6.605, 7.522], [0.925, 7.065, 3.218], [5.026, 3.066, 6.941], [10.645, 3.877, 8.96], [1.58, 1.08, 9.124], [7.264, 1.045, 7.885], [5.695, 5.231, 2.026], [0.679, 8.72, 5.252], [10.219, 4.091, 5.699], [1.002, 8.969, 0.136], [5.775, 9.577, 7.657], [4.827, 1.089, 9.018], [0.327, 10.449, 2.541], [5.997, 8.239, 1.596], [3.044, 7.781, 6.535], [5.439, 0.286, 2.537], [2.805, 5.19, 6.504]], "Si": [[2.405, 6.504, 7.348], [5.97, 4.342, 3.37], [9.981, 6.86, 3.487], [6.097, 0.199, 8.618], [8.083, 10.462, 0.206], [3.904, 10.651, 3.012]], "Sn": [[10.088, 7.912, 6.72], [6.921, 1.296, 3.477], [2.463, 8.008, 4.609], [1.169, 0.87, 7.013], [1.388, 3.148, 10.123], [7.08, 5.629, 8.592]], "Zn": [[8.934, 10.643, 7.694], [9.612, 2.211, 5.749], [4.755, 6.956, 2.345], [6.94, 4.21, 0.668], [4.664, 3.012, 8.823], [3.247, 10.634, 8.745], [4.968, 9.599, 0.602], [9.728, 4.994, 0.439], [1.523, 4.147, 5.499], [4.15, 5.414, 10.202], [7.224, 7.486, 0.25], [7.233, 8.624, 3.01], [7.342, 6.526, 5.617], [10.272, 8.897, 1.445], [2.534, 7.833, 10.413], [4.686, 4.841, 6.038], [9.497, 1.996, 1.329], [4.737, 7.955, 8.291], [6.897, 2.723, 6.706], [0.264, 10.228, 9.557], [1.601, 0.052, 1.036], [9.019, 2.666, 9.033], [9.9, 4.914, 7.451]]}}, "run_times": ["r²SCAN response to a field in our DFT code, 4 runs (97 to 102 atoms): 27 to 32 s each on one H100."]}